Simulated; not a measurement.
{"title": "Selective deposition: the packing of a layer of Si(nPr)(OMe)₃ [trimethoxy(propyl)silane] on methylated amorphous SiO₂ (a model of SiOCH), with 2.8 Si–CH₃ and 1.4 OH per nm²", "series": [{"series": "Selective deposition: a layer of Si(nPr)(OMe)₃ [trimethoxy(propyl)silane] on each surface", "what_changes": "the surface"}, {"series": "Selective deposition: a layer of each inhibitor on methylated amorphous SiO₂ (a model of SiOCH), with 2.8 Si–CH₃ and 1.4 OH per nm²", "what_changes": "the inhibitor"}], "layer": "a layer of SiC₅H₁₃O₂ from Si(nPr)(OMe)₃, held by Si–O bonds, in place of some of the face's H", "equation": "Si(nPr)(OMe)₃ + H* → SiC₅H₁₃O₂* + CH₄O", "notation": "A star marks what is bound to the surface.", "method": {"slab": "The slab was cut from a glass that the learned potential PET-MAD-S 1.6 quenched from the melt, and that r²SCAN+rVV10 relaxed to zero stress. Its lower part is held, and the cut bonds there are capped with H or OH. That potential chose which silanols to condense, and CH₃ then took the place of four of the six OH that were left. One OH lies in the open, and the other is sheltered, on a Si that also bears a CH₃. r²SCAN+rVV10 relaxed that, and found none of a learned potential's annealed forms lower. For this record DFT relaxed all but the 34 held atoms of the slab's 109 (Si₂₉C₄H₂₀O₅₆), in a periodic cell of 12.05 by 12.04 Å at 91° (1.45 nm²) that is 30 Å high.", "dft": "Plane-wave PAW DFT, with a cutoff of 540 eV (around which the plane waves fade out), the Γ point alone, Gaussian smearing of 0.01 eV and a dipole correction. Each gas is one molecule in a box, at the same cutoff. Structures were converged on r²SCAN+rVV10's own forces, nearly always to 0.04 eV/Å, and to 0.1 unless a doubt says otherwise, by our optimiser, in which a learned potential only chooses the next point. Each energy is then a single point with a search for lower electronic states, magnetic ones included. The values in HSE06-D3(BJ), optB88-vdW, rev-vdW-DF2 and ωB97M-V are such single points on r²SCAN+rVV10's structures, and not those methods' own minima or saddles.", "form": "Its form is the product of a first reaction on the clean face: exchange of its OMe with the face's O–H.", "search": "Molecules were added one at a time, from 187 starts in all, which the potential PET-MAD (PET-MAD-S 1.6, learned from r²SCAN without spin), with D3(BJ) added, relaxed and ranked. In that search each took the lowest site that was left, and the earlier ones kept theirs, though DFT may have preferred other sites at each coverage. The best were also annealed from 450 K with a second learned potential. At each listed coverage DFT took a few steps from the best few of each search, and relaxed the lowest. A lower packing may exist.", "lower_forms": "In r²SCAN+rVV10, a start from the face's shape under a tert-butyl inhibitor found the cell with 2 molecules 0.22 eV lower. DFT relaxed each such form, in which molecules or protons have moved, and perhaps some of the face's own atoms and bonds. The energies below are the lowest forms', but the structures, their other properties and the run times are the first search's."}, "known_errors": ["This method's transition states missed our check against measurements: r²SCAN+rVV10 put 18 of 19, mostly of small molecules on silicon and metals, lower against the gas than experiments do, and was off by 0.38 eV on average (76% of their mean size, or 3.7 decades in a rate at 250 °C), and rev-vdW-DF2 by 0.30 eV (59%). A second check judged r²SCAN+rVV10's mean errors by pass marks that we fixed beforehand. Its measurements are mostly of small molecules, and its desorptions mostly of weakly bound ones, near 200 K. The 55 free-energy barriers to desorption from metals were 22% off, mostly too high, which passes, but is no better than guessing one value for all (rev-vdW-DF2 was 30% off, mostly too low, and misses). Without Au and Ag r²SCAN+rVV10's error is 32%, which would miss. The 31 on bare oxides and graphite were 18% off, which passes (rev-vdW-DF2 was 29% off, and misses). The 20 prefactors of desorption were 1.5 decades off, mostly too high, which only just passes, but is no better than guessing one value for all. The 16 free-energy barriers to a first reaction on metals were 26% off, mostly too low, which misses (rev-vdW-DF2 was 26% off, mostly too low, and misses). The 14 free-energy barriers to a layer's decomposition on metals were 51% off, mostly too high, which misses, and is no better than guessing one value for all (rev-vdW-DF2 was 50% off, and misses). The worst was four times too high, in a perfect layer that left its fragments no free site, and 3 more layers gave no value. The 10 chances that a precursor reacts at a collision were 4.2 decades off, too high in 8, which misses, and is no better than guessing one value for all (rev-vdW-DF2 was 4.0 decades off, too high in 8, and misses). About half of those references are our estimates from the dose that saturates a face, whereas the calculation is for its best site. The 12 chances that H₂ or CH₄ reacts at a collision with a metal were 1.6 decades off, too high in 12, which passes (rev-vdW-DF2 was 1.0 decades off, too high in 10, and passes). The 43 full layers' densities were 27% off, which misses. On metals the outcome was right for 42 of 43 molecules that react on heating, and 18 of 27 that leave whole, which misses. Another 5 of its slowest cases hadn't ended. No rate was checked for a precursor of Mo, Ru or Hf, on a native oxide, or for any precursor on a layer.", "Of 30 random early layers that were searched again, twice as hard and from another seed, 28 (nine on conductors) were compared in r²SCAN+rVV10, as the other two had since been given another form. The full layer's count changed in 10 (36%), by one molecule in seven and by two in three, so its density is rough. At the same coverage the mean energy of adding moved by 0.05 eV on average (4% of its mean size), either way. The first molecule's moved by over 0.1 eV in five, and by 0.69 eV (32%) at most.", "This is one patch of 1.5 nm² of one glass, whose sites differ from each other and from other patches'. It has strained small rings, and hollows about 5 Å deep. Its methyls are all on top, where a real low-k film also has them inside, and often pores.", "Every molecule takes one form, that of the first on the clean face, and counts only if it lies about as close to the face as that. Later reactions, such as further bonds to the face or cross-links, are left out, as are the barriers to adding each molecule. The cell holds a whole number of molecules, so the density comes in steps of 0.69 per nm². A real layer has disorder and gaps that so small a cell can't show.", "Energies are electronic ones, extrapolated to no smearing, with no zero-point, thermal or entropy terms and no spin–orbit coupling. They hold for this slab and coverage, and the slab's size wasn't varied for this case.", "These are calculated steps on ideal slabs, and no forecast of whether or where a film grows, even where the methods agree. A rule that we built on such steps called 22 of 50 published cases of selective deposition rightly (44%), where always saying “no selectivity” gets 25.", "The SiOCH slab may not be in its lowest form. "], "doubts": ["Some of these results are doubtful; see the notes after them."], "coverages": {"about": "An energy of adding is the equation's, for each molecule that was added since the row before, and is negative where that is favourable. Heights are those of each molecule's top atom above the clean face's four highest heavy atoms. The hidden share and the widest opening (a circle's diameter) are of the molecules' van der Waals spheres, seen from straight above. The spacing is the mean distance to the nearest molecule's foot. Charges are Bader's, for each molecule's largest fragment. All but the energies are r²SCAN+rVV10's.", "in_order": [{"molecules": 0, "per_nm2": 0.0, "protons_on_the_face": {"O–H": 2}, "dipole_e_Å": -0.13, "levels_from_the_vacuum_eV": {"highest_filled": -7.73, "lowest_empty": -1.43}}, {"molecules": 1, "per_nm2": 0.7, "is": "the full layer", "bonds_to_the_face": {"Si–O": {"for_each_molecule": 1.0, "mean_Å": 1.63}}, "heights_Å": [3.7], "spacing_Å": 12.0, "hidden_share": 0.32, "widest_opening_Å": 8.2, "charge_e": 0.86, "protons_on_the_face": {"O–H": 1}, "dipole_e_Å": 0.01, "levels_from_the_vacuum_eV": {"highest_filled": -6.77, "lowest_empty": -1.23}}, {"molecules": 2, "per_nm2": 1.4, "is": "one more than the full layer", "bonds_to_the_face": {"Si–O": {"for_each_molecule": 1.0, "mean_Å": 1.64}}, "heights_Å": [4.3, 5.3], "spacing_Å": 5.8, "hidden_share": 0.56, "widest_opening_Å": 5.6, "charge_e": 0.84, "dipole_e_Å": 0.44, "levels_from_the_vacuum_eV": {"highest_filled": -6.54, "lowest_empty": -0.71}}]}, "full_layer": {"criterion": "By our own criterion the layer is full once further molecules would each gain over 0.6 eV less than the first, on average. That includes 0.1 eV, as its first molecule lies deeper than in the separate calculation on the clean face. The rest is the least limit that we use.", "molecules": 1, "per_nm2": 0.7, "count_by_each_method_among_the_listed_coverages": {"r²SCAN+rVV10": 1, "rev-vdW-DF2": 1, "optB88-vdW": 1, "HSE06-D3(BJ)": 1, "ωB97M-V": 1}}, "values": [{"quantity": "the energy of adding the first molecule", "eV": {"r²SCAN+rVV10": -0.73, "rev-vdW-DF2": -0.69, "optB88-vdW": -0.93, "HSE06-D3(BJ)": -0.88, "ωB97M-V": -0.81}, "agreement": "The slab's 5 methods with dispersion agree on the sign, and span 0.24 eV, or 33% of r²SCAN+rVV10's value."}], "structure": {"about": "The full layer as r²SCAN+rVV10 relaxed it, in Å, without the hydrogens on carbon. The vacuum lies along +z.", "cell_in_the_plane": [[12.05, 0.0], [-0.18, 12.04]], "molecules": ["Si 12.18 0.59 17.03; C 15.44 2.94 15.78; C 14.26 1.98 15.74; C 13.57 1.80 17.09; C 13.50 -1.65 17.63; O 12.67 -0.94 16.71; C 10.22 -0.14 18.67; O 11.39 0.65 18.46"], "atoms_of_the_face_that_they_are_bonded_to": "O 11.16 0.94 15.83"}, "notes_on_the_results": {"doubts": ["By r²SCAN+rVV10 this form wouldn't be taken up in 100 s at 100 Pa and then stay for a second, between 100 and 300 °C, so the layer may not form.", "The layer that we call full hides 32% of the face, not counting the face's own groups, and has an opening 8.2 Å wide. Molecules in another form might fill that."]}, "run_times": ["search for a layer's packing with the learned potential PET-MAD and D3(BJ), 3 runs (130 to 172 atoms): 2 to 560 s each on 32 vCPUs (AMD EPYC).", "r²SCAN+rVV10 relaxation, with the learned potential PET-MAD choosing the steps, 2 runs (109 atoms): 17 to 61 s each on 16 vCPUs (AMD EPYC).", "r²SCAN+rVV10 single point, with a search for lower electronic states, 4 runs (109 to 149 atoms): 56 to 81 s each on 16 vCPUs (AMD EPYC).", "anneals by molecular dynamics, and relaxations with a learned potential, and not DFT, 2 runs (129 to 149 atoms): 40 to 92 s each on one shared H100.", "r²SCAN+rVV10 start of a relaxation, with the learned potential PET-MAD choosing the steps, 10 runs (129 to 149 atoms): 41 to 99 s each on 16 vCPUs (AMD EPYC).", "r²SCAN+rVV10 relaxation of a molecule in the DFT code, with the learned potential PET-MAD choosing the steps, 2 runs (6 to 26 atoms): 32 to 137 s each on 8 vCPUs (AMD EPYC, Intel Xeon).", "r²SCAN+rVV10 single point of a molecule in the DFT code, with a search for lower electronic states, 2 runs (6 to 26 atoms): 21 to 79 s each on 8 vCPUs (AMD EPYC).", "rev-vdW-DF2 single point, with a search for lower electronic states, 4 runs (109 to 149 atoms): 33 to 97 s each on 16 vCPUs (AMD EPYC, Intel Xeon).", "optB88-vdW single point, with a search for lower electronic states, 4 runs (109 to 149 atoms): 41 to 56 s each on 16 vCPUs (AMD EPYC).", "HSE06-D3(BJ) single point, with a search for lower electronic states, 3 runs (109 to 149 atoms): 12 to 18 s each on one H200.", "ωB97M-V single point, with a search for lower electronic states, 4 runs (109 to 149 atoms): 23 to 31 s each on one H200.", "HSE06-D3(BJ) single point, with a search for lower electronic states (129 atoms): 249 s on 16 vCPUs (AMD EPYC).", "rev-vdW-DF2 single point of a molecule in the DFT code, with a search for lower electronic states, 2 runs (6 to 26 atoms): 20 to 47 s each on 8 vCPUs (AMD EPYC).", "optB88-vdW single point of a molecule in the DFT code, with a search for lower electronic states, 2 runs (6 to 26 atoms): 22 to 48 s each on 8 vCPUs (AMD EPYC, Intel Xeon).", "HSE06-D3(BJ) single point of a molecule in the DFT code, with a search for lower electronic states (26 atoms): 10 s on one H200.", "ωB97M-V single point of a molecule in the DFT code, with a search for lower electronic states (26 atoms): 22 s on one H100.", "HSE06-D3(BJ) single point of a molecule in the DFT code, with a search for lower electronic states (6 atoms): 19 s on 8 vCPUs (AMD EPYC).", "ωB97M-V single point of a molecule in the DFT code, with a search for lower electronic states (6 atoms): 51 s on 8 vCPUs (AMD EPYC)."]}